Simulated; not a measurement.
{"material": "amorphous Si₇₂Al₂₈ oxide", "family": "silicate, aluminate and oxynitride glasses", "design": {"Al": 28, "Mg": 0, "Sr": 0, "La": 0, "Y": 0, "Sc": 0, "Ta": 0, "Ti": 0, "nitrogen": 0}, "nominal_atomic_percent": {"Si": 25.18, "Al": 9.79, "O": 65.03}, "method": "A learned potential (a NEP fitted to r²SCAN) cooled 16 melts of about 401 atoms from 3920 K at 7 K/ps in LAMMPS. Anions were kept from pairing in the melts, and any percentage of N in the name is of the anions. The densities and neighbours are the potential's, at 300 K, over the 16 that stayed amorphous. The mean coordination counts the anions around a cation, which lie within 2.4 Å of Al and 2.1 Å of Si. The neighbours are counted in the same way. The rest are means over small cells, which the potential quenched faster. r²SCAN in the DFT code relaxed the atoms without spin, in a cell whose volume the potential had set, and HSE06 was run on the result. A gap lies between a cell's highest filled and lowest empty levels at Γ, so tail and defect states count. The formation energy is from the elements' crystals and O₂ and N₂ molecules, with no correction. The quench is many orders of magnitude faster than any real melt's, and the glass has no hydrogen or pores, so a deposited film may be denser or lighter. This composition may crystallise or unmix when it is really melted.", "check_against_measurements": {"summary": "This method's density was compared with 56 measurements on bulk silicate, aluminate and oxynitride glasses, of which 23 were new after the potential's last refit. It was 4% low on average and 11% low at worst, in the only glass with Ta, and a change between two glasses was off by 3.7% (root mean square). Only one glass had Ti, and every one with nitrogen also had Mg, Sr, Sc, Y or La. The number density is the same quantity over the known mean mass, so it has the same errors. No deposited film was compared, and nor was any gap, formation energy or coordination number.", "properties": {"density": {"bar": "met", "least_change_taken_as_resolved": "8%"}, "number density": {"bar": "met", "least_change_taken_as_resolved": "8%"}}}, "density_g_per_cm3": {"mean": 2.312, "standard_error": 0.008}, "atoms_per_nm3": {"mean": 69.216, "standard_error": 0.233}, "mean_coordination": {"mean": 4.042, "standard_error": 0.005}, "formation_energy_ev_per_atom": {"mean": -2.948, "standard_error": 0.003}, "r2scan_gap_ev": {"mean": 4.903, "standard_error": 0.071}, "hse06_gap_ev": {"mean": 6.023, "standard_error": 0.068}, "each_glass_density_g_per_cm3": [2.332, 2.331, 2.282, 2.36, 2.325, 2.302, 2.314, 2.341, 2.334, 2.345, 2.301, 2.253, 2.321, 2.272, 2.32, 2.262], "neighbours": {"Al": {"O": {"number": 4.146, "distance_angstrom": 1.798}}, "Si": {"O": {"number": 4.001, "distance_angstrom": 1.626}}}, "small_cells": {"asked": 6, "relaxed": 6, "with_hse06": 6, "whose_relaxation_ended_early": 0, "with_crystalline_order": 0}, "run_times": ["a learned potential's quench at 7 K/ps in LAMMPS, 4 melts to a run, 4 runs (398 to 403 atoms): 3,231 to 4,924 s each on 4 vCPUs (AMD EPYC).", "a learned potential's quench of 6 small cells in LAMMPS (80 atoms): 300 s on 4 vCPUs (AMD EPYC).", "r²SCAN relaxation, 6 runs (80 atoms): 15 to 39 s each on 16 vCPUs (AMD EPYC).", "r²SCAN single point, 6 runs (80 atoms): 5 to 17 s each on 16 vCPUs (AMD EPYC, Intel Xeon).", "HSE06 single point, 6 runs (80 atoms): 11 to 28 s each on 16 vCPUs (AMD EPYC, Intel Xeon)."]}